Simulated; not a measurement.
{"formula": "Bi2AlTe2BrCl4", "space_group": "C2/c", "property": "Bader charges", "method": {"name": "r²SCAN+rVV10, with Bader's analysis of the density", "program": "our DFT code", "known_error": "In our tests on over 100 crystals, our DFT code's and VASP's mean charges of an element differed by 0.01 e in the median, and by about 0.3 e at most, in perchlorates, where our DFT code's match a calculation with all the electrons."}, "notes": ["A Bader charge is not an oxidation state: in a salt it's usually smaller, and in an alloy it also counts how the atoms share the space.", "Our own script averages the atoms' charges, and gives any maximum of the density on a bond between two like atoms of a non-metal or metalloid to those atoms.", "The values leave out spin–orbit coupling.", "The remaining notes are on the crystal's structure and ground state.", "The ground state's band edges weren't searched for again with spin–orbit coupling, so its gap with that may be too wide. The ground state's two gaps alone don't show whether spin–orbit coupling has inverted the bands.", "Without spin–orbit coupling, the gap in r²SCAN+rVV10 of a compound of Pb, Bi or Po can be far wider than the real one, as it is in PbTe and Bi₂Te₃.", "With spin–orbit coupling a gap in r²SCAN+rVV10 is usually too narrow, unless the bands are inverted, so it needn't be nearer the real one than the gap without."], "values": {"mean_charges_e": {"Bi": 0.99, "Al": 2.46, "Te": -0.28, "Br": -0.62, "Cl": -0.82}, "mean_basin_volumes_Å3": {"Bi": 26.4, "Al": 4.5, "Te": 38.6, "Br": 31.9, "Cl": 32.9}}, "structure": {"cell": {"a": 21.138, "b": 8.539, "c": 13.392, "beta": 99.06}, "sites": [["Bi", "8f", 0.0614, 0.1273, 0.1128], ["Bi", "8f", 0.067, 0.378, 0.6124], ["Al", "8f", 0.2339, 0.3757, 0.1754], ["Te", "8f", 0.0736, 0.3729, 0.9585], ["Te", "8f", 0.0798, 0.1234, 0.4641], ["Br", "4e", 0, 0.3749, 0.25], ["Br", "4e", 0, 0.8754, 0.25], ["Cl", "8f", 0.1658, 0.13, 0.766], ["Cl", "8f", 0.1691, 0.3846, 0.2831], ["Cl", "8f", 0.2097, 0.1614, 0.0923], ["Cl", "8f", 0.2159, 0.4177, 0.5829]], "relaxed_in": "r²SCAN+rVV10", "starting_structure": "a measured one from the Crystallography Open Database"}, "ground_state": {"method": "r²SCAN+rVV10", "program": "our DFT code", "energy_above_hull_meV_per_atom": 2, "magnetic_order": "none"}, "run_times": {"this_property": ["Our DFT code, r²SCAN+rVV10 single point with Bader charges (40 atoms, 36 k-points): 45 s on 16 vCPUs (AMD EPYC)."]}}